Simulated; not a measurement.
{"formula": "AgCuSb2Se4", "space_group": "C2", "property": "lattice thermal conductivity", "of": {"temperature_K": 600}, "method": {"name": "the phonons' Boltzmann equation with three-phonon, four-phonon and isotope scattering but none by electrons, and wave-like tunnelling between branches, on forces from r²SCAN+rVV10", "program": "The DFT code, phono3py 4.13 and FourPhonon 1.3, with our own scripts for the force constants", "known_error": "In our tests near 300 K, some in PBEsol, crystals that were too anharmonic for this method or had imaginary modes came out at 0.3 to 4 times the measured value."}, "notes": ["Ag and Cu are ordered here on sites with like surroundings, over which a real sample may mix them at random. The conductivity is the ordered model's. Scattering by disorder is left out, so the disordered alloy's may be several times lower, above all where it mixes unlike masses.", "An element's sites are numbered in the order in which the structure lists them.", "The supercells' electrons are smeared by 0.2 eV, which weakens any anomaly that comes from the Fermi surface.", "Wavevectors q are in the reciprocal axes of the conventional cell.", "The values leave out spin–orbit coupling.", "The remaining notes are on the crystal's structure and ground state.", "r²SCAN+rVV10 puts Cu's and Ag's filled d levels too high, so such a compound's gap is typically 0.6 to 1.1 eV too narrow, and can close."], "caution": "Some of these results are doubtful; see the notes after them.", "values": {"conductivity_W_per_m_K": null}, "structure": {"cell": {"a": 13.141, "b": 4.528, "c": 6.884, "beta": 106.73}, "sites": [["Ag", "2a", 0, 0, 0], ["Cu", "2b", 0, 0.4859, 0.5], ["Sb", "4c", 0.2495, 0.867, 0.7446], ["Se", "4c", 0.1197, 0.7559, 0.3542], ["Se", "4c", 0.119, 0.2735, 0.8095]], "relaxed_in": "r²SCAN+rVV10", "starting_structure": "a calculated one from the Alexandria database"}, "ground_state": {"method": "r²SCAN+rVV10", "program": "dft", "energy_above_hull_meV_per_atom": 45, "magnetic_order": "none"}, "notes_on_the_results": {"notes": ["The conductivity isn't settled, since in displacements as large as thermal motion's at 600 K the cubic forces are 36.3% of the harmonic ones, and we trust force constants of the lattice at rest only up to 30%. The fitted force constants give no imaginary phonon.", "Its phonons' widths are on average 15.2% of their frequencies, counting none as over 100%, where we trust this perturbation theory only up to 8%. The solution itself came to 0.48 W/(m K), as a mean over directions. That and the figures below may be far off, and count as no values. In our tests, crystals that were too anharmonic mostly came out at 0.4 to 0.9 times their measured conductivities, but CuI at 4 times. The force constants were fitted to the forces in 178 randomly displaced supercells, without the long-range forces of Born charges, which need a gap.", "By direction, the solution came to 0.48 W/(m K) along a, 0.35 along b and 0.59 along c, and its principal values are 0.35, 0.48 and 0.61. The lowest lies along b.", "In r²SCAN+rVV10 the crystal has no gap, or one of under 0.1 eV. Heat that electrons carry, which is most of a good metal's, is left out, and so is their scattering of phonons. In our test, InAs, InSb and black phosphorus, whose calculated gaps are under 0.1 eV, came within 13% of their measured conductivities. Cu, TiC and θ-TaN came within 15% of the lattice's part in published calculations that have that scattering, but W was 4 times as high. Al was about 2 to 3.5 times as high as published even without it. TiN, HfN, TaC and NbC, which were checked for their high values, were 4 to 9 times as high as published lattice parts.", "The heat capacity is 1.68 MJ/(m³ K). In displacements as large as classical thermal motion's, the cubic forces are 36% of the harmonic ones. The strongest bonds set that figure, which says little of a loosely held atom. Over all the modes, most of which carry little heat, the phonons' widths are on average 15.2% of their frequencies. Four-phonon collisions make 22% of the scattering of those that carry the heat.", "Half of the heat is carried by phonons below 24 cm⁻¹, and nine tenths below 83, in a spectrum that reaches 202. Half is carried by free paths of over 5.1 nm, in modes that hold 0.76% of the heat capacity. Half is carried by phonons that are faster than 1.4 km/s, and half by those that live longer than 3.0 ps. These medians follow whichever modes still carry the heat, so more scattering can raise them.", "By frequency, in steps of 20 cm⁻¹ from zero, the shares of the heat are 37, 39, 9, 5, 2, 2 and 2%, with 4% above 140. By branch, counted from the lowest at each wavevector, the first 6 carry 30, 31, 17, 2, 2 and 2%, and the other 18 together 16%.", "These are the 8 modes with the largest shares of the heat on this mesh of 1,350 wavevectors, each with its number of equivalent wavevectors, its frequency, speed and lifetime, and their joint share: branch 3 at q = (1/5, 0, 0), ×2, 18 cm⁻¹, 3.3 km/s, 7.4 ps, 2.1%; branch 2 at q = (0, 1/15, 1/9), ×4, 14 cm⁻¹, 1.9 km/s, 12 ps, 2.0%; branch 1 at q = (1/5, 0, 0), ×2, 9 cm⁻¹, 1.8 km/s, 24 ps, 2.0%; branch 2 at q = (0, 1/15, 0), ×2, 10 cm⁻¹, 1.9 km/s, 22 ps, 1.9%; branch 1 at q = (0, 0, 1/9), ×2, 9 cm⁻¹, 1.7 km/s, 24 ps, 1.9%; branch 3 at q = (1/5, 1/15, 0), ×4, 24 cm⁻¹, 3.2 km/s, 4.2 ps, 1.8%; branch 2 at q = (0, 0, 1/9), ×2, 10 cm⁻¹, 1.6 km/s, 24 ps, 1.7%; branch 2 at q = (1/5, 0, 0), ×2, 11 cm⁻¹, 1.8 km/s, 20 ps, 1.6%. The modes nearest Γ also stand for the longer waves that the mesh misses, so their shares, and those of the lowest frequencies, depend on the mesh. The four-phonon rates are sampled at random, so the lifetime and share of a mode that is scattered mostly that way can be far off.", "It would be 14% higher without four-phonon scattering, the same with one isotope of each element, and the same by relaxation times, which treat every collision as resisting the flow. Tunnelling between modes gives 54% of it, or 0.26 W/(m K), which is left out of the shares of the heat above. Our own correction for the longest sound waves, which phono3py's mesh samples poorly, gives 6% of the conductivity. In grains of 100 nm, whose walls scatter every phonon, it is 0.46 W/(m K), or 96% as much. That includes 0.26 W/(m K) of tunnelling, which was calculated again with the walls' scattering added to the modes' widths. Of the heat in those grains, tunnelling aside, half is carried below 26 cm⁻¹ and nine tenths below 91, and the lowest three branches carry 75%. With tunnelling, the conductivity within such a grain is 0.46 W/(m K) along a, 0.34 along b and 0.57 along c. Tunnelling isn't calculated again for the mean values without four-phonon scattering and with one isotope of each element, but is held at 0.26 W/(m K).", "By the fitted force constants, the lowest optical mode at Γ is 44 cm⁻¹, moving the atoms mostly along b, with 70% of its kinetic energy on Ag, 19% on Sb and 11% on Se; and the lowest mode of the waves that double the cell, at the zone-boundary point q = (1, 0, 0), is 27 cm⁻¹, with 42% of its kinetic energy on Ag, 34% on Sb and 20% on Se (10% on Se2). Under 40 cm⁻¹ the fit can be off by tens of cm⁻¹, and can hide a weak instability. A mode can be low because its atoms are heavy, so these shares needn't show which atom is held most loosely.", "At 600 K its phonons are strongly damped. Heat then also shifts their frequencies, which is left out, and can change the value by a third or more.", "A separate calculation of its harmonic spectrum, by frozen waves, found no imaginary mode at its own wavevectors."]}, "run_times": {"this_property": ["Drawing of randomly displaced supercells: 2 s on 4 vCPUs (AMD EPYC).", "r²SCAN+rVV10 single point, 182 runs: from 11 s (24 atoms, 36 k-points) to 1.8 min (40 atoms, 50 k-points) on 16 vCPUs, summing to 2.0 h.", "phono3py and FourPhonon, phonon Boltzmann transport with three-phonon scattering and randomly sampled four-phonon processes, after a fit of force constants to given forces (8 atoms, 1,350 three-phonon q-points): 6.3 min on 16 vCPUs (Intel Xeon).", "Together these used 34 vCPU-hours."]}}